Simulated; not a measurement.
{"material": "amorphous Ga₅₃Sn₃₄Si₁₃ oxide", "family": "amorphous oxide semiconductors", "design": {"base": "Ga", "second": "Si", "second_percent": 13, "third": "Sn", "third_percent": 34, "fourth": null, "fourth_percent": 0}, "nominal_atomic_percent": {"Ga": 19.38, "O": 63.44, "Si": 4.75, "Sn": 12.43}, "method": "One cell of this glass, which learned potentials quenched from the melt and DFT then relaxed. One cell's values scatter about the glass's. Springs kept the hot anions from pairing. So fast a quench leaves more disorder than a real glass has, and the composition may really crystallise or unmix. VASP then calculated the cells in r²SCAN+rVV10 at one k-point, without spin. A cell counts as relaxed if no force is over 0.15 eV/Å. A learned potential proposes how the ions follow a strain or a field, and directions in which it slides are pinned. That can leave one cell's modulus a fifth too high. The moduli are Voigt's averages, an upper bound. Neighbours are counted within 1.32 times the cation's usual distance to its three nearest anions, and their means are over the cations. The mean bond length averages each kind of bond's median. The formation energy is from the elements' crystals and molecules, whose runs had their own cutoff and k-meshes, with no correction. The electrons' responses are plain r²SCAN's. The spectrum is of independent electrons on a finer mesh, with the empty bands raised by HSE06's shift. Tauc's line is fitted where α is 30,000 to 200,000 per cm, and no gap is given where it ends well below the cells' lowest transitions. The index is at 633 nm, from ε∞ in a finite field, with that spectrum's dispersion.", "check_against_measurements": {"summary": "Against measurements on dense films and bulk glasses of oxides and oxynitrides, this method's mean error, and its root-mean-square error in a change, were: density 1% low and 5% (45 cases); Young's modulus 18% low and 21% (29 cases); index 1% high and 3% (34 cases); dielectric constant κ 3% low and 37% (76 cases); Tauc gap 13% low and 23% (31 cases, and 1 with no value). Over amorphous materials of all sorts, they were 1% high and 2% for 50 bond lengths, and 1% high and 13% for 53 coordination numbers. No formation energy or thermal conductivity was compared.", "properties": {"density": {"bar": "met", "least_change_taken_as_resolved": "12%"}, "Young's modulus": {"bar": "missed, with an error in a change of 21% (23% among films), against a bar of 11% and 64% for predicting no change", "least_change_taken_as_resolved": "26%"}, "refractive index": {"bar": "missed, with an error in a change of 4.1% among films, against a bar of 3.5% and 19% for predicting no change", "least_change_taken_as_resolved": "7%"}, "dielectric constant κ": {"bar": "missed, with an error in a change of 37% (45% among films), against a bar of 15% and 90% for predicting no change", "least_change_taken_as_resolved": "57%"}, "mean bond length": {"bar": "missed, with an error in a change of 2.7% among films, against a bar of 2% and 22% for predicting no change", "least_change_taken_as_resolved": "4%"}, "mean coordination number": {"bar": "missed, with an error in a change of 13% (15% among films), against a bar of 10% and 69% for predicting no change", "least_change_taken_as_resolved": "17%"}}}, "atoms_in_the_cell": {"Ga": 20, "O": 66, "Si": 5, "Sn": 13}, "density_g_per_cm3": 5.249, "youngs_modulus_gpa": 125.931, "mean_coordination": 4.947, "mean_bond_length_angstrom": 1.938, "formation_energy_ev_per_atom": -2.015, "static_dielectric_constant": 10.506, "refractive_index": 1.886, "bulk_modulus_gpa": 113.801, "shear_modulus_gpa": 47.862, "electronic_dielectric_constant": 3.441, "hse06_gap_between_levels_at_gamma_ev": 3.163, "failures": [], "structure_from_the_learned_potential": {"cubic_cell_side_angstrom": 10.962, "positions_angstrom": {"Ga": [[0.92, 0.678, 10.308], [3.313, 3.629, 5.511], [5.006, 6.474, 5.327], [1.005, 4.548, 8.709], [10.958, 6.799, 7.003], [7.724, 5.818, 7.627], [4.583, 5.259, 0.512], [9.098, 8.887, 3.018], [10.413, 10.298, 7.357], [5.067, 9.986, 2.701], [3.621, 7.554, 2.375], [5.166, 1.814, 3.382], [4.961, 9.942, 5.865], [1.926, 5.9, 4.232], [7.884, 0.891, 6.209], [4.422, 5.129, 8.296], [1.609, 8.83, 5.681], [7.182, 4.322, 10.564], [3.542, 2.905, 10.23], [3.214, 10.044, 8.235]], "O": [[8.747, 2.154, 2.221], [1.177, 10.141, 0.316], [8.209, 5.267, 9.265], [6.308, 5.657, 0.954], [4.379, 6.839, 8.906], [6.856, 10.356, 6.039], [3.503, 9.162, 9.757], [3.783, 6.559, 3.969], [1.433, 6.972, 5.651], [0.477, 3.8, 1.993], [3.906, 5.233, 6.373], [8.503, 6.999, 2.504], [2.86, 2.253, 6.595], [8.719, 4.802, 0.723], [6.118, 4.839, 7.527], [8.678, 4.296, 3.651], [0.191, 6.468, 8.848], [3.527, 1.617, 2.697], [9.437, 10.807, 5.786], [0.318, 4.857, 6.918], [6.936, 0.177, 8.914], [0.872, 0.461, 6.409], [0.044, 6.425, 0.807], [2.17, 0.56, 8.62], [1.041, 9.859, 4.264], [7.645, 9.325, 1.956], [5.907, 8.431, 10.578], [2.084, 2.004, 0.052], [3.168, 9.347, 6.487], [0.916, 1.041, 2.778], [10.679, 6.215, 3.682], [3.484, 3.913, 0.953], [1.833, 6.869, 2.582], [5.273, 4.339, 9.994], [3.251, 9.395, 2.372], [7.853, 2.567, 10.511], [8.413, 10.561, 10.775], [4.873, 10.891, 4.296], [8.459, 7.662, 10.695], [4.72, 1.764, 9.387], [4.947, 2.995, 4.931], [4.766, 10.833, 7.578], [6.37, 3.09, 2.729], [10.535, 2.516, 4.926], [10.819, 8.551, 2.33], [10.729, 4.201, 10.03], [8.396, 4.259, 6.514], [9.419, 10.748, 3.084], [8.936, 1.789, 7.543], [10.265, 1.506, 0.043], [5.669, 8.16, 5.716], [2.843, 4.241, 8.981], [5.443, 8.16, 2.462], [3.842, 7.014, 0.501], [7.607, 2.168, 4.786], [2.263, 4.094, 4.086], [6.038, 0.492, 2.055], [0.331, 8.725, 7.012], [8.573, 8.217, 4.65], [9.057, 6.697, 6.48], [7.038, 7.614, 8.035], [8.798, 9.42, 7.925], [6.665, 5.612, 5.004], [0.636, 2.602, 7.997], [10.545, 0.146, 8.987], [6.344, 1.928, 7.129]], "Si": [[1.68, 1.512, 7.357], [0.212, 6.934, 2.282], [5.651, 1.038, 8.327], [4.378, 7.878, 10.103], [7.847, 2.996, 3.319]], "Sn": [[9.993, 3.297, 0.798], [10.805, 0.619, 4.482], [1.364, 10.098, 2.223], [2.103, 2.765, 2.111], [8.018, 0.318, 1.644], [7.01, 7.499, 1.281], [10.11, 3.239, 6.674], [6.527, 3.649, 5.959], [8.832, 1.16, 9.497], [7.701, 8.584, 6.377], [9.771, 6.053, 10.319], [8.668, 6.127, 4.327], [7.59, 9.07, 9.502]]}}, "structure_relaxed_by_dft": {"cubic_cell_side_angstrom": 10.936, "positions_angstrom": {"Ga": [[0.909, 0.675, 10.275], [3.306, 3.612, 5.498], [4.99, 6.45, 5.309], [0.996, 4.543, 8.691], [0.004, 6.788, 6.984], [7.705, 5.8, 7.612], [4.573, 5.246, 0.527], [9.078, 8.874, 3.008], [10.386, 10.278, 7.329], [5.065, 9.972, 2.685], [3.614, 7.534, 2.372], [5.177, 1.814, 3.364], [4.944, 9.922, 5.851], [1.896, 5.868, 4.209], [7.86, 0.896, 6.19], [4.396, 5.122, 8.273], [1.609, 8.801, 5.654], [7.155, 4.291, 10.557], [3.531, 2.902, 10.21], [3.193, 10.009, 8.218]], "O": [[8.739, 2.163, 2.217], [1.151, 10.1, 0.305], [8.181, 5.245, 9.254], [6.304, 5.649, 0.946], [4.353, 6.838, 8.87], [6.837, 10.333, 6.025], [3.469, 9.147, 9.755], [3.769, 6.519, 3.952], [1.445, 6.942, 5.643], [0.502, 3.823, 2.027], [3.881, 5.218, 6.357], [8.486, 6.976, 2.495], [2.872, 2.251, 6.607], [8.698, 4.764, 0.737], [6.094, 4.823, 7.515], [8.688, 4.29, 3.66], [0.184, 6.451, 8.831], [3.532, 1.593, 2.685], [9.414, 10.79, 5.756], [0.325, 4.846, 6.883], [6.924, 0.157, 8.879], [0.881, 0.461, 6.381], [0.049, 6.391, 0.797], [2.153, 0.557, 8.613], [1.032, 9.832, 4.241], [7.618, 9.318, 1.948], [5.887, 8.417, 10.548], [2.058, 2.011, 0.058], [3.165, 9.315, 6.465], [0.919, 1.05, 2.755], [10.665, 6.205, 3.682], [3.465, 3.908, 0.972], [1.83, 6.852, 2.563], [5.24, 4.32, 9.973], [3.248, 9.382, 2.354], [7.751, 2.518, 10.473], [8.404, 10.527, 10.741], [4.865, 10.878, 4.283], [8.439, 7.645, 10.664], [4.706, 1.742, 9.39], [4.943, 2.985, 4.911], [4.748, 10.802, 7.57], [6.358, 3.126, 2.703], [10.524, 2.515, 4.903], [10.789, 8.531, 2.303], [10.695, 4.178, 10.014], [8.375, 4.237, 6.513], [9.413, 10.739, 3.063], [8.917, 1.788, 7.523], [10.222, 1.511, 0.055], [5.654, 8.135, 5.702], [2.826, 4.23, 8.96], [5.438, 8.134, 2.466], [3.834, 6.996, 0.5], [7.581, 2.166, 4.761], [2.253, 4.06, 4.066], [6.055, 0.509, 2.058], [0.34, 8.704, 7.001], [8.567, 8.21, 4.644], [9.043, 6.673, 6.463], [7.01, 7.594, 8.02], [8.784, 9.378, 7.898], [6.661, 5.599, 4.995], [0.627, 2.596, 7.984], [10.51, 0.152, 8.964], [6.324, 1.926, 7.119]], "Si": [[1.676, 1.509, 7.347], [0.211, 6.917, 2.268], [5.635, 1.031, 8.318], [4.357, 7.864, 10.08], [7.834, 3.008, 3.304]], "Sn": [[10.013, 3.302, 0.832], [10.787, 0.623, 4.457], [1.363, 10.073, 2.207], [2.117, 2.761, 2.121], [8.024, 0.334, 1.623], [6.996, 7.492, 1.274], [10.089, 3.231, 6.648], [6.509, 3.641, 5.949], [8.802, 1.167, 9.473], [7.67, 8.562, 6.359], [9.737, 6.036, 10.295], [8.654, 6.119, 4.324], [7.572, 9.053, 9.476]]}}, "run_times": ["melt and quench on the learned potential PET-MAD-S 1.6 (with VASP's single points, to correct its pressure), 6 runs (101 to 104 atoms): 2,836 to 6,854 s each on 16 vCPUs (AMD EPYC, Intel Xeon).", "r²SCAN+rVV10 relaxation in VASP, 6 runs (101 to 104 atoms): 757 to 2,087 s each on 16 vCPUs (AMD EPYC, Intel Xeon).", "r²SCAN response to a field in VASP, 4 runs (101 to 104 atoms): 1,706 to 2,991 s each on 16 vCPUs (AMD EPYC).", "r²SCAN+rVV10 force constants in VASP, 4 runs (101 to 104 atoms): 1,046 to 2,015 s each on 16 vCPUs (AMD EPYC, Intel Xeon).", "r²SCAN+rVV10 elastic constants in VASP, 6 runs (101 to 104 atoms): 1,858 to 4,086 s each on 16 vCPUs (AMD EPYC, Intel Xeon).", "HSE06 levels in VASP, 4 runs (101 to 104 atoms): 159 to 361 s each on 16 vCPUs (AMD EPYC, Intel Xeon).", "r²SCAN optical spectrum in VASP, 4 runs (101 to 104 atoms): 1,200 to 2,372 s each on 16 vCPUs (AMD EPYC, Intel Xeon)."]}